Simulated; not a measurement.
{"formula": "Al2O3", "space_group": "R-3c", "property": "the elastic constants, and the bulk, shear and Young's moduli, in a hybrid", "method": {"name": "small strains in a hybrid, starting from the crystal as relaxed in B3LYP", "program": "dft", "run_in": "B3LYP", "as_run": ["The DFT code strained the relaxed crystal in B3LYP. Its stresses are corrected for a coarse k-mesh by runs of r²SCAN."], "in_general": "The crystal is strained slightly along each independent direction, in the hybrid that relaxed it and its own magnetic order. Each cell's atoms are relaxed on a coarse k-mesh, and r²SCAN's change of stress on a fine one corrects for that, except in a magnetic or correlated insulator, or where a strain nearly closes r²SCAN's gap. The moduli are Hill's means at 0 K. The DFT code relaxes the crystal and each strained cell's atoms, and gives the stresses. Our own scripts combine them and fit the constants."}, "notes": ["The DFT code strained the relaxed crystal in B3LYP. Its stresses are corrected for a coarse k-mesh by runs of r²SCAN."], "structure": {"cell": {"a": 4.779, "c": 13.061}, "sites": [["Al", "12c", 0, 0, 0.1478], ["O", "18e", 0.3064, 0, 0.25]], "relaxed_in": "B3LYP", "starting_structure": "a measured one from the Crystallography Open Database"}, "values": {"bulk_modulus_in_GPa": 248, "shear_modulus_in_GPa": 156, "Young's_modulus_in_GPa": 387}, "notes_on_the_results": {"notes": ["Elastic constants in GPa (atoms relaxed under strains of about 1%, x along a and y in the plane of a and b): C₁₁ = 486, C₁₂ = 161, C₁₃ = 111, C₃₃ = 494, C₄₄ = 137, C₁₄ = 24.5.", "A polycrystal, by Hill's mean: bulk modulus 248 GPa, shear modulus 156 GPa, Young's modulus 387 GPa, Poisson's ratio 0.24.", "Held at the hybrid's lattice and not its own, and with its atoms relaxed, r²SCAN gives a bulk modulus of 243 GPa and a shear modulus of 159 GPa."]}, "run_times": {"this_calculation": ["r²SCAN relaxation in a fixed cell for the elastic constants (10 atoms, 6×6×6 k-mesh, 5 steps): 12 s on 4 vCPUs (AMD EPYC).", "r²SCAN relaxation in a fixed cell for the elastic constants, 4 runs (10 atoms, 6×6×6 k-mesh, 5 steps): 5 to 6 s each on 16 vCPUs (AMD EPYC), summing to 23 s.", "B3LYP relaxation in a fixed cell for the elastic constants, 4 runs (10 atoms, 50 k-points): from 22 s (4 steps) to 65 s (3 steps) on 16 vCPUs, summing to 2.5 min.", "r²SCAN single point for the elastic constants, 8 runs (10 atoms): from 2 s (50 k-points) to 5 s (6×6×6 k-mesh) on 4 vCPUs (AMD EPYC), summing to 27 s.", "Together these used 49 vCPU-minutes."]}}